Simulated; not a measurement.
{"formula": "MnCr2S4", "space_group": "Fd-3m", "property": "the elastic constants, and the bulk, shear and Young's moduli, in a hybrid", "method": {"name": "small strains in a hybrid, starting from the crystal as relaxed in PBE0", "program": "dft", "run_in": "PBE0", "as_run": ["The DFT code strained the relaxed crystal in PBE0. Its stresses aren't corrected for its coarse k-mesh, since we make no such correction for a magnetic insulator."], "in_general": "The crystal is strained slightly along each independent direction, in the hybrid that relaxed it and its own magnetic order. Each cell's atoms are relaxed on a coarse k-mesh, and r²SCAN's change of stress on a fine one corrects for that, except in a magnetic or correlated insulator, or where a strain nearly closes r²SCAN's gap. The moduli are Hill's means at 0 K. The DFT code relaxes the crystal and each strained cell's atoms, and gives the stresses. Our own scripts combine them and fit the constants."}, "notes": ["The DFT code strained the relaxed crystal in PBE0. Its stresses aren't corrected for its coarse k-mesh, since we make no such correction for a magnetic insulator."], "values": {"bulk_modulus_in_GPa": 91, "shear_modulus_in_GPa": 37, "Young's_modulus_in_GPa": 98}, "structure": {"origin_choice": 2, "cell": {"a": 10.149}, "sites": [["Mn", "8a", 0.125, 0.125, 0.125], ["Cr", "16d", 0.5, 0.5, 0.5], ["S", "32e", 0.2621, 0.2621, 0.2621]], "relaxed_in": "PBE0", "starting_structure": "a measured one from the Crystallography Open Database"}, "notes_on_the_results": {"notes": ["Elastic constants in GPa (atoms relaxed under strains of about 1%): C₁₁ = 126, C₁₂ = 73.4, C₄₄ = 46.8.", "A polycrystal, by Hill's mean: bulk modulus 91.1 GPa, shear modulus 37.2 GPa, Young's modulus 98.2 GPa, Poisson's ratio 0.32."]}, "run_times": {"this_calculation": ["PBE0 relaxation in a fixed cell for the elastic constants, 3 runs (14 atoms, 3×3×3 k-mesh, spin-polarised): from 17 s (1 step) to 74 s (3 steps) on 16 vCPUs, summing to 2.5 min."]}}